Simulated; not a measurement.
{"formula": "WO3", "space_group": "P4/nmm", "property": "surface energy and band edges", "of": {"face": "(0 0 1)", "termination": "half a plane of O, with W at 1.74 Å beneath it as cut"}, "method": {"name": "r²SCAN on a slab, with HSE06 for the band edges that are marked so", "program": "dft", "known_error": "In our tests on ten faces, ionisation energies were on average 0.4 eV off in HSE06 and 0.8 in r²SCAN, and up to 1.1 and 1.7 too low (MgO), and seven faces' affinities 0.3 and 0.4 eV off on average, and up to 0.9 and 1.2; the surface energy is untested."}, "notes": ["The cut leaves half of one plane on each side, and a face that ends in a whole plane can have very different values.", "The cut breaks 7.1 W–O (2.23 Å) bonds per nm², for the two new faces together.", "The slab is bare and stoichiometric. A learned potential (PET-OMat) chose its cut and starting positions, from which r²SCAN relaxed it, with its middle held. A reconstruction may have been missed.", "The values leave out spin–orbit coupling.", "The remaining notes are on the crystal's structure and ground state.", "A real form can lie above another if it is made at high pressure or temperature. DFT can also misrank two forms, as r²SCAN puts rutile above anatase, and hcp Co above bcc."], "caution": "The crystal's structure or ground state is in some doubt; see the notes after the results.", "values": {"surface_energy_J_per_m2": 0.39, "ionisation_energy_eV": 7.86, "electron_affinity_eV": 6.92, "ionisation_energy_hse06_eV": 8.59, "electron_affinity_hse06_eV": 6.85, "gap_at_face_eV": 0.94, "tensile_surface_stress_averaged_over_directions_N_per_m": 2.4, "outer_atoms_move_out_from_slab_middle_A": {"O": 0.11}}, "measured": ["Measured on WO3 (P21/c): electron affinity 6.4 eV."], "structure": {"origin_choice": 2, "cell": {"a": 5.301, "c": 3.969}, "sites": [["W", "2c", 0.25, 0.25, 0.0699], ["O", "2c", 0.25, 0.25, 0.5082], ["O", "4d", 0, 0, 0]], "relaxed_in": "r²SCAN", "starting_structure": "a calculated one from the Materials Project", "slab": {"atoms": 40, "thickness_A": 19.8, "surface_cell": {"a": 5.3, "b": 5.3, "gamma": 90.0}}}, "ground_state": {"method": "r²SCAN", "program": "dft", "energy_above_hull_meV_per_atom": 10, "magnetic_order": "none"}, "notes_on_the_results": {"notes": ["The remaining notes are on the crystal's structure and ground state.", "The crystal lies 10 meV per atom above another structure of this formula, a measured one (COD 2106293) in space group P-1.", "At its size, the gap in r²SCAN is typically 20 to 40% too narrow, by our tests, and can be under half the real one."]}, "run_times": {"this_property": ["The learned potential PET-OMat, first guess at the structure, which DFT may not use (8 atoms): 9 s on 4 vCPUs (Intel Xeon).", "The learned potential PET-OMat, screening and relaxations of candidate slabs, 3 runs (at most 128 atoms): from 1.7 min (1 face) to 7.0 min (12 faces) on 16 vCPUs (Intel Xeon), summing to 12 min.", "r²SCAN relaxation in a fixed cell, 6 runs (cell with vacuum): from 35 s (24 atoms, 25 k-points, 6 steps) to 7.9 min (96 atoms, 9 k-points, 9 steps) on 16 vCPUs (AMD EPYC), summing to 21 min.", "r²SCAN single point, 6 runs: from 6 s (8 atoms, 324 k-points) to 36 s (32 atoms, 12 k-points, cell with vacuum) on 4 vCPUs (AMD EPYC), summing to 1.8 min.", "r²SCAN single point, 6 runs (cell with vacuum): from 20 s (40 atoms, 36 k-points) to 98 s (96 atoms, 12 k-points) on 16 vCPUs (AMD EPYC), summing to 4.1 min.", "r²SCAN single point with band energies, 3 runs (cell with vacuum): from 27 s (40 atoms, 36 k-points, bands at 17 k-points) to 3.5 min (96 atoms, 12 k-points, bands at 14 k-points) on 16 vCPUs (AMD EPYC), summing to 5.4 min.", "r²SCAN single point with band energies, 2 runs (8 atoms, bands at 1 k-point): 4 s (175 k-points) and 5 s (250 k-points) on 4 vCPUs (AMD EPYC).", "HSE06 single point with band energies (8 atoms, 175 k-points, bands at 4 k-points): 38 s on 16 vCPUs (AMD EPYC).", "HSE06 single point, 3 runs (cell with vacuum): from 2.0 min (24 atoms, 16 k-points) to 1.7 h (64 atoms, 6 k-points) on 16 vCPUs (AMD EPYC), summing to 1.8 h.", "Together these used 40 vCPU-hours.", "These runs were for 3 cuts of its faces together."]}}